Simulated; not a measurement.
{"formula": "Zr4CuGe", "space_group": "P4/mcc", "property": "orbital make-up of the electronic states", "method": {"name": "r²SCAN, with Löwdin's projections of the states", "program": "our DFT code", "known_error": "In our tests on 61 crystals, our DFT code and VASP agreed within 0.05 eV on a centre and 1 point on a share nine times in ten, but another choice of orbitals often changes a share by 10 to 60% of itself, and typically moves a centre by 0.1 eV, or by 0.3 for an early metal's d and 0.7 for a metal's p."}, "notes": ["Our DFT code projects the states on free atoms' orbitals, made orthogonal by Löwdin's method, and our own script averages over energy, so counts and shares are approximate.", "A shell's centre is the mean energy of the middle 80% of its filled states, over all its element's atoms, and its marks are the means around their 10% and 90% points. Its count includes its share of the bonds, so a formally empty shell has one too.", "Energies are from the Fermi level, and states are counted down to −12 eV, or −17 for Zr 4d, Ge 4s and Ge 4p. A shell may have gaps between its marks, so its centre is a mean and needn't be a level. Weight in a distant band can pull a mark far out, and the centre too.", "Densities of states are of both spins, and are converged to about 5%, except beside narrow peaks and in dips. Those at the Fermi level are averaged over about 0.1 eV, so beside a steep edge they take in its tail.", "The rest of the states lies in shells that aren't named, such as most elements' outer s, or in no orbital, as between the atoms. Most metals' empty p shells aren't projected on, so their neighbours' counts and shares take in part of that weight."], "values": {"filled_shells": {"Zr 4d": {"electrons_per_atom": 3.1, "centre_eV": -1.37, "lower_mark_eV": -3.9, "upper_mark_eV": -0.2}, "Cu 3d": {"electrons_per_atom": 9.6, "centre_eV": -3.48, "lower_mark_eV": -3.9, "upper_mark_eV": -2.7}, "Ge 4s": {"electrons_per_atom": 1.3, "centre_eV": -8.84, "lower_mark_eV": -10.6, "upper_mark_eV": -4.3}, "Ge 4p": {"electrons_per_atom": 3.0, "centre_eV": -2.88, "lower_mark_eV": -6.0, "upper_mark_eV": -0.9}}, "states_at_the_fermi_level_per_eV_per_atom": 1.09, "mean_states_per_eV_per_atom_in_ranges_from_the_fermi_level": {"−1.5 to 0 eV": 1.13, "−0.3 to 0 eV": 1.07, "0 to 0.3 eV": 0.86, "0 to 1.5 eV": 0.7}, "shares_at_the_fermi_level_percent": {"Zr 4d": 81, "Ge 4p": 3, "Cu 3d": 2, "Ge 4s": 1, "the rest": 13}, "states_at_the_fermi_level_per_eV_per_atom_of_its_element": {"Zr 4d": 1.32, "Cu 3d": 0.16, "Ge 4s": 0.04, "Ge 4p": 0.19}}, "structure": {"cell": {"a": 6.624, "c": 5.382}, "sites": [["Zr", "8m", 0.1533, 0.3414, 0], ["Cu", "2a", 0, 0, 0.25], ["Ge", "2c", 0.5, 0.5, 0.25]], "relaxed_in": "r²SCAN", "starting_structure": "a calculated one from the Alexandria database"}, "ground_state": {"method": "r²SCAN", "program": "our DFT code", "energy_above_hull_meV_per_atom": 42, "magnetic_order": "none"}, "notes_on_the_results": {"notes": ["Within 1.5 eV of the Fermi level the density of states, per eV and atom and averaged over about 0.1 eV, is highest (1.49) at −0.70 eV. It stays above half of that from −1.43 to +0.28 eV. Within 1.5 eV of the Fermi level it is lowest (0.52) at the lower end of that range.", "The remaining notes are on the crystal's structure and ground state.", "Another structure of this formula, one from Alexandria in space group I422, lies 13 meV per atom below the crystal."]}, "run_times": {"this_property": ["Our DFT code, r²SCAN single point with density of states (12 atoms, 252 k-points, 1,200-point k-mesh for the density of states): 21 s on 16 vCPUs (Intel Xeon)."]}}